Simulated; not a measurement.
{"formula": "Al2S3", "space_group": "I4_1/amd", "property": "point defect", "of": {"defect": "Mg on Al's site", "site": ["Al", "8e", 0, 0.25, 0.2047]}, "method": {"name": "HSE06 supercell at one k-point, with the atoms held where r²SCAN left them after a search in PBEsol, and corrected for its size", "program": "VASP 6.6.1, with our DFT code for the band gap and the permittivities, and pydefect 0.10.1 for the correction", "known_error": "Only two deep acceptors' levels were checked, which were 0.06 and 0.13 eV deeper than measured; it binds localised holes less deeply than our study in r²SCAN, by up to 2 eV in the widest gaps."}, "notes": ["Only the nearest neighbours are listed, so longer bonds may be left out.", "The remaining notes are on the crystal's structure and ground state.", "The gap in r²SCAN is typically 20 to 30% too narrow, by our tests."], "caution": "Some of these results are doubtful; see the notes after them.", "values": {"host_band_gap_eV": 2.59, "stable_charges": [0, -1], "further_charges_may_be_stable": true, "transition_levels": [{"charges": "0/-1", "above_valence_band_eV": null, "below_conduction_band_eV": null}]}, "structure": {"origin_choice": 2, "cell": {"a": 7.049, "c": 29.966}, "sites": [["Al", "8c", 0, 0, 0], ["Al", "8e", 0, 0.25, 0.2047], ["Al", "16h", 0, 0.0204, 0.6683], ["S", "16h", 0, 0.0072, 0.7496], ["S", "16h", 0, 0.013, 0.078], ["S", "16h", 0, 0.0192, 0.4131]], "relaxed_in": "r²SCAN", "starting_structure": "a calculated one from the Materials Project"}, "ground_state": {"method": "r²SCAN", "program": "our DFT code", "energy_above_hull_meV_per_atom": 0, "magnetic_order": "none"}, "notes_on_the_results": {"notes": ["Charges from +1 to −1 were calculated, in a supercell of 80 atoms whose images lie 10.0 Å apart. There, at one mean-value k-point, away from Γ, VASP relaxed eleven defect structures with PBEsol, and then, with r²SCAN, the best at each charge that the defect held. A relaxation stops, often at its first step in the second functional, once it is predicted to gain under 4 meV more in the first or 8 meV in the second, and that gain is counted. One that runs out of steps may have up to 50 meV left. The size correction (after Kumagai and Oba) uses a static permittivity of 10.2 to 10.7 by axis. Of three sites it is on the one that is lowest at a charge of −1, by 0.45 and 0.45 eV in PBEsol. Its other charges were started only there, and on another site its levels may differ.", "VASP then ran HSE06 on two of the defect's structures and on the perfect cell, with the atoms held. Those are the states that were stable in r²SCAN or might become so, and the hybrid hasn't tested any other charge. The valence-band top is the perfect cell's highest level, moved by r²SCAN's step from its k-point to the true top, and the gap of 2.6 eV is HSE06's by our DFT code.", "As the Fermi level rises through the gap, the defect's charge goes from 0 to −1. (0/−1) isn't settled: at a charge of 0, the study in r²SCAN, with self-interaction taken out, traps its hole, and the hybrid binds it less than that study does, and by under 0.6 eV if at all, on a structure from that study. It isn't known whether the defect can turn positive.", "Counting from the valence-band top, the study from r²SCAN's energies, in the same gap, has (0/−1) at 0.55 eV. That study's energy at a charge of 0 isn't plain r²SCAN's, whose self-interaction tends to spread a carrier. The trapped hole's energy is taken from its orbital, as calculated in the same structure without that carrier.", "At a charge of −1, it has 4 S at 2.39 Å, where Al had 4 S at 2.27 Å.", "With self-interaction taken out, the study in r²SCAN traps a hole 0.55 eV from the valence-band top, at a charge of 0. Methods can differ by half an eV or more on such a carrier, even on one structure.", "These further numbers aren't settled. A state at a charge of 0 isn't counted, since a carrier is bound less than in r²SCAN with its self-interaction taken out. If it is counted, then by HSE06's own states, at 0 and −1, (0/−1) lies 0.27 eV above the valence-band top.", "No starting structure put a second hole into the first one's distortion, so a state with two may lie lower than any here, which would deepen its level or add one.", "HSE06 often makes so wide a gap too narrow, by a few tenths of an eV or, in the widest, by over 2 eV, so levels may lie further from one edge or both than is given, and one just inside the true gap may be missed."]}, "run_times": {"this_property": ["Our DFT code, r²SCAN single point (40 atoms, 25 k-points): 17 s on 4 vCPUs (AMD EPYC).", "Our DFT code, HSE06 single point with band energies (40 atoms, 25 k-points, bands at 1 k-point): 2.5 min on 32 vCPUs (AMD EPYC).", "Our DFT code, r²SCAN single point with band energies (40 atoms, 25 k-points, bands at 4 k-points): 9 s on 16 vCPUs (AMD EPYC).", "Our DFT code, r²SCAN DFPT Γ-point phonons, permittivity and Born charges with their ground state (40 atoms, 25 k-points, further k-points of its own for the field's response): 2.0 min on 16 vCPUs (AMD EPYC).", "pydefect, finite-size charge corrections, 17 runs: 2 to 5 s each on 4 vCPUs, summing to 43 s.", "Its runs, timed or not, include those on the perfect crystal, and the semilocal search for the defect's structures."]}}